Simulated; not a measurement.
{"formula": "Nb5Ge3", "space_group": "I4/mcm", "property": "phonon spectrum", "method": {"name": "harmonic phonons by finite displacements in r²SCAN", "program": "The DFT code for the forces and phonopy 4.13 for the interpolation, with our own scripts for the force constants and sums", "known_error": "In our tests on crystals that r²SCAN makes metals without moments, the entropy at 298 K was typically 2% from the measured one and at worst 13% too low (13 crystals), the highest optical frequency at Γ, without any longitudinal shift, typically 4% and at worst 14% (14), and the zone's boundary wasn't tested."}, "notes": ["The force constants are from frozen waves at 4 distinct wavevectors, on a superlattice that is at least 13 Å across.", "The electrons are smeared by 0.15 eV, which weakens any anomaly that comes from the Fermi surface.", "The sums over the modes are given whether or not the crystal survives to each temperature, and leave out anharmonicity, thermal expansion and the electrons' part.", "The k-points can move a metal's low modes far: in our tests a denser mesh raised one by half in one metal, and made a large imaginary one real in another.", "An instability that the Fermi surface causes between the calculated wavevectors could be missed, as could a weak one to a uniform strain.", "The Debye temperature is that of a Debye spectrum with the same mean frequency, and can lie far from the usual one, which rests on the sound waves.", "The dispersion's lines are in the reciprocal axes of the conventional cell, and run from Γ up to the wave that doubles the primitive cell. A point with * is interpolated, which is least sure for the lowest branches, and can make a real mode imaginary.", "Wavevectors q are in the reciprocal axes of the conventional cell."], "values": {"has_imaginary_modes": false, "highest_frequency_cm-1": 319, "optical_frequencies_at_gamma_cm-1": [117, 124, 124, 126, 126, 130, 130, 132, 138, 144, 154, 154, 156, 163, 166, 167, 169, 179, 182, 188, 188, 193, 202, 204, 204, 210, 212, 214, 214, 234, 234, 238, 238, 246, 249, 249, 265, 266, 268, 272, 272, 286, 293, 319, 319], "frequencies_at_zone_boundary_cm-1": {"q = (1/2, 0, 1/2)": [90, 90, 98, 98, 119, 119, 130, 130, 134, 134, 143, 143, 144, 144, 145, 145, 160, 160, 170, 170, 176, 176, 183, 183, 191, 191, 204, 204, 210, 210, 212, 212, 234, 234, 235, 235, 246, 246, 248, 248, 265, 265, 280, 280, 303, 303, 309, 309], "q = (0, 0, 1)": [90, 90, 92, 92, 112, 112, 118, 123, 123, 132, 140, 140, 142, 148, 153, 154, 159, 169, 169, 171, 183, 188, 190, 190, 196, 196, 199, 199, 204, 208, 208, 224, 224, 229, 244, 248, 248, 253, 253, 257, 260, 265, 274, 274, 288, 293, 317, 317], "q = (1/2, 1/2, 0)": [102, 106, 110, 110, 113, 118, 120, 122, 122, 133, 134, 145, 148, 150, 154, 156, 157, 165, 170, 170, 177, 178, 181, 183, 184, 190, 192, 212, 212, 222, 228, 229, 229, 232, 234, 238, 242, 243, 243, 250, 262, 270, 270, 272, 304, 308, 309, 309]}, "dispersion_cm-1": {"(ζ, 0, 0)": {"ζ = 0": [0, 0, 0, 117, 124, 124, 126, 126, 130, 130, 132, 138, 144, 154, 154, 156, 163, 166, 167, 169, 179, 182, 188, 188, 193, 202, 204, 204, 210, 212, 214, 214, 234, 234, 238, 238, 246, 249, 249, 265, 266, 268, 272, 272, 286, 293, 319, 319], "ζ = 1/2*": [84, 87, 106, 112, 119, 119, 120, 127, 129, 134, 139, 140, 146, 149, 150, 151, 157, 160, 166, 170, 171, 180, 182, 185, 195, 197, 198, 204, 209, 212, 212, 215, 232, 232, 235, 241, 241, 246, 247, 251, 265, 266, 280, 281, 302, 303, 308, 310], "ζ = 1": [90, 90, 92, 92, 112, 112, 118, 123, 123, 132, 140, 140, 142, 148, 153, 154, 159, 169, 169, 171, 183, 188, 190, 190, 196, 196, 199, 199, 204, 208, 208, 224, 224, 229, 244, 248, 248, 253, 253, 257, 260, 265, 274, 274, 288, 293, 317, 317]}, "(ζ, ζ, 0)": {"ζ = 0": [0, 0, 0, 117, 124, 124, 126, 126, 130, 130, 132, 138, 144, 154, 154, 156, 163, 166, 167, 169, 179, 182, 188, 188, 193, 202, 204, 204, 210, 212, 214, 214, 234, 234, 238, 238, 246, 249, 249, 265, 266, 268, 272, 272, 286, 293, 319, 319], "ζ = 1/4*": [65, 69, 105, 115, 116, 117, 122, 130, 130, 131, 134, 140, 147, 148, 150, 156, 164, 164, 165, 169, 172, 174, 175, 183, 195, 197, 198, 203, 209, 215, 225, 226, 230, 234, 235, 240, 241, 242, 247, 259, 263, 265, 268, 286, 297, 299, 311, 314], "ζ = 1/2": [102, 106, 110, 110, 113, 118, 120, 122, 122, 133, 134, 145, 148, 150, 154, 156, 157, 165, 170, 170, 177, 178, 181, 183, 184, 190, 192, 212, 212, 222, 228, 229, 229, 232, 234, 238, 242, 243, 243, 250, 262, 270, 270, 272, 304, 308, 309, 309]}, "(0, 0, ζ)": {"ζ = 0": [0, 0, 0, 117, 124, 124, 126, 126, 130, 130, 132, 138, 144, 154, 154, 156, 163, 166, 167, 169, 179, 182, 188, 188, 193, 202, 204, 204, 210, 212, 214, 214, 234, 234, 238, 238, 246, 249, 249, 265, 266, 268, 272, 272, 286, 293, 319, 319], "ζ = 1/2*": [49, 49, 82, 108, 108, 123, 123, 124, 126, 133, 133, 139, 144, 147, 158, 158, 158, 161, 172, 174, 179, 185, 189, 189, 195, 199, 205, 205, 206, 208, 208, 221, 228, 228, 244, 244, 245, 252, 252, 262, 263, 265, 273, 273, 287, 293, 318, 318], "ζ = 1": [90, 90, 92, 92, 112, 112, 118, 123, 123, 132, 140, 140, 142, 148, 153, 154, 159, 169, 169, 171, 183, 188, 190, 190, 196, 196, 199, 199, 204, 208, 208, 224, 224, 229, 244, 248, 248, 253, 253, 257, 260, 265, 274, 274, 288, 293, 317, 317]}}, "density_of_states": {"bin_width_cm-1": 20, "percent_of_modes": [0, 0, 0, 1, 3, 8, 11, 13, 10, 10, 9, 10, 8, 7, 3, 6]}, "mean_frequency_cm-1": 193, "mean_frequency_by_element_cm-1": {"Nb": 181, "Ge": 212}, "debye_temperature_of_the_mean_frequency_K": 370, "widest_gap_cm-1": 0, "zero_point_energy_meV_per_atom": 35.9, "vibrational_free_energy_meV_per_atom": {"50 K": 36, "100 K": 33, "200 K": 18, "298 K": -7, "600 K": -127, "1000 K": -345}, "vibrational_entropy_J_per_K_mol_atoms": {"50 K": 1.6, "100 K": 7.9, "200 K": 20.3, "298 K": 29.1, "600 K": 45.8, "1000 K": 58.4}, "isochoric_heat_capacity_J_per_K_mol_atoms": {"50 K": 4.6, "100 K": 13.9, "200 K": 21.1, "298 K": 23.1, "600 K": 24.5, "1000 K": 24.8}, "isochoric_specific_heat_at_298_K_J_per_g_K": 0.271, "mean_on_site_force_constant_N_per_m": {"Nb": 198, "Ge": 211}, "rms_displacement_along_one_axis_at_298_K_Å": {"Nb": 0.06, "Ge": 0.061}, "rms_displacement_along_one_axis_at_0_K_Å": {"Nb": 0.033, "Ge": 0.035}, "rms_displacement_by_axis_at_298_K_Å": {"Nb": {"c": 0.061, "perpendicular to c": 0.059}, "Ge": {"c": 0.066, "perpendicular to c": 0.058}}}, "structure": {"cell": {"a": 6.685, "c": 12.029}, "sites": [["Nb", "4c", 0, 0, 0], ["Nb", "16l", 0.1633, 0.6633, 0.1521], ["Ge", "4a", 0, 0, 0.25], ["Ge", "8h", 0.3656, 0.8656, 0]], "relaxed_in": "r²SCAN", "starting_structure": "a calculated one from the Materials Project"}, "ground_state": {"method": "r²SCAN", "program": "dft", "energy_above_hull_meV_per_atom": 0, "magnetic_order": "none"}, "notes_on_the_results": {"notes": ["The zone's boundary is listed only where a wave doubles the cell. The softest mode there has 67% of its kinetic energy on Nb and 33% on Ge. Nb moves furthest.", "The spectrum has no gap wider than 6 cm⁻¹."]}, "run_times": {"this_property": ["r²SCAN single point, 36 runs: from 17 s (16 atoms, 8×8×8 k-mesh) to 7.7 min (32 atoms, 256 k-points) on 16 vCPUs, summing to 1.7 h.", "phonopy, phonon spectrum and thermal properties from given force constants (16 atoms): 2 s on 4 vCPUs (AMD EPYC).", "phonopy, phonon density of states from given force constants (16 atoms): 1 s on 4 vCPUs (AMD EPYC).", "phonopy, phonon dispersion from given force constants (16 atoms): 1 s on 4 vCPUs (AMD EPYC).", "Together these used 28 vCPU-hours."]}}